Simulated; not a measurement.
{"formula": "YbSe", "space_group": "Fm-3m", "property": "relaxed structure and ground state", "method": {"name": "r²SCAN0", "program": "our DFT code", "in_general": "The crystal is relaxed with density functional theory in our DFT code, a plane-wave PAW code, using r²SCAN0, a hybrid of r²SCAN with a quarter of exact exchange, with spin. DFT starts from a learned potential's guess (PET-MAD or PET-OMat) where that lies near the starting structure, and from the starting structure too where the guess goes far. A few collinear magnetic orders are tried wherever a moment survives, and the relaxation keeps the starting symmetry unless such an order lowers it. All this is at 0 K, for perfectly ordered crystals, without zero-point energy, spin–orbit coupling, a Hubbard U or long-range dispersion forces. Here r²SCAN relaxes each crystal first and searches its magnetic orders. r²SCAN0 then relaxes it again on a coarser k-mesh, and its energy is corrected to the usual mesh by the change that r²SCAN shows between the two. In HSE06, where we tested it, that leaves an error of about 2 meV per atom in an insulator, and up to 20 in a metal. Where both functionals give a crystal no moments and a gap of over 0.15 eV, and r²SCAN shows that the coarser mesh displaces its structure, that is corrected in the same way.", "caveats": ["With divalent ytterbium a hybrid's gap can depend on the code. In HSE06, on the same structures of YbS, YbSe and YbTe, VASP's gap was narrower than that of our DFT code by 12 to 17%, which is about 0.1 eV. In those DFT code is probably nearer to HSE06's own result, since its all-electron and PAW gaps differed by 1% in YbSe, though no independent code has confirmed that. YbB₆ went the other way, with a small gap in VASP and none in our DFT code."]}, "notes": ["Yb's 4f electrons are in the valence. Functionals often place such levels poorly, and we haven't tested r²SCAN0 on them."], "structure": {"cell": {"a": 5.941}, "sites": [["Yb", "4a", 0, 0, 0], ["Se", "4b", 0.5, 0.5, 0.5]], "relaxed_in": "r²SCAN0", "starting_structure": "a measured one from the Crystallography Open Database", "before_relaxation": {"space_group": "Fm-3m", "cell": {"a": 5.867}, "sites": [["Yb", "4a", 0, 0, 0], ["Se", "4b", 0.5, 0.5, 0.5]]}}, "values": {"volume_Å3_per_atom": 26.21, "density_g_per_cm3": 7.98, "formation_energy_eV_per_atom": -2.407, "band_gap_eV": 2.03, "least_direct_gap_eV": 2.28, "magnetic_order": "none"}, "measured": ["Measured at an unlisted temperature: a = 5.867 Å (Wyckoff, Crystal Structures, volume 1, 1963; COD 9008774). The relaxed volume is 3.8% larger."], "notes_on_the_results": {"notes": ["Relaxed YbSe: space group Fm-3m, 2 atoms in the primitive cell, 26.21 Å³ per atom, 7.98 g/cm³", "Neighbours: Yb has 6 Se at 2.97 Å [YbSe₆ octahedron]. Se has 6 Yb at 2.97 Å.", "Formation energy: −2.407 eV per atom, from fcc Yb (space group Fm-3m) and trigonal Se (space group P3_121).", "Magnetism: no moments. No lower state with moments came from a search in r²SCAN.", "r²SCAN0 began from r²SCAN's result, and ran on a coarser k-mesh. r²SCAN makes this crystal a metal, unlike r²SCAN0, so it can't correct the energy for that mesh, which may leave it off by up to about 20 meV per atom.", "r²SCAN had relaxed the crystal to 24.69 Å³ per atom.", "Band gap (r²SCAN0): 2.03 eV, indirect, from Γ to X. The least direct gap is 2.28 eV, at X. On this structure r²SCAN has no gap."]}, "run_times": {"this_calculation": ["Our DFT code, r²SCAN single point, 6 runs (2 atoms): from 3 s (10×10×10 k-mesh, light settings) to 10 s (16×16×16 k-mesh) on 4 vCPUs (Intel Xeon), summing to 35 s.", "Our DFT code, r²SCAN relaxation, 2 runs (2 atoms): 15 s (12×12×12 k-mesh, 5 steps) and 21 s (16×16×16 k-mesh, 4 steps) on 4 vCPUs (Intel Xeon).", "Our DFT code, r²SCAN0 relaxation (2 atoms, 1,024 k-points, 5 steps): 2.6 min on 16 vCPUs (Intel Xeon).", "Our DFT code, r²SCAN single point with band energies (2 atoms, 1,024 k-points, bands at 145 k-points): 5 s on 4 vCPUs (Intel Xeon).", "Our DFT code, r²SCAN0 single point (2 atoms, 7×7×7 k-mesh): 14 s on 16 vCPUs (Intel Xeon).", "Our DFT code, r²SCAN0 single point with band energies (2 atoms, 7×7×7 k-mesh, bands at 2 k-points): 12 s on 16 vCPUs (Intel Xeon).", "Together these used 54 vCPU-minutes."]}}